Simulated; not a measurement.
{"formula": "Na2CaPbF8", "space_group": "Pmmm", "property": "Bader charges", "method": {"name": "r²SCAN, with Bader's analysis of the density", "program": "our DFT code", "known_error": "In our tests on over 100 crystals, our DFT code's and VASP's mean charges of an element differed by 0.01 e in the median, and by about 0.3 e at most, in perchlorates, where our DFT code's match a calculation with all the electrons."}, "notes": ["Sites are numbered by element in the order of the structure's list, and are given only where an element's atoms differ by 0.05 e or more.", "A Bader charge is not an oxidation state: in a salt it's usually smaller, and in an alloy it also counts how the atoms share the space.", "Our own script averages the atoms' charges, and gives any maximum of the density on a bond between two like atoms of a non-metal or metalloid to those atoms.", "The values leave out spin–orbit coupling.", "The remaining notes are on the crystal's structure and ground state.", "The gap of a halide in r²SCAN is typically 25 to 35% too narrow, by our tests."], "values": {"mean_charges_e": {"Na": 0.91, "Ca": 1.7, "Pb": 2.51, "F": -0.75}, "charges_of_unlike_sites_e": {"F1": -0.85, "F2": -0.72, "F3": -0.72}, "mean_basin_volumes_Å3": {"Na": 8.1, "Ca": 11.6, "Pb": 12.4, "F": 14.5}}, "structure": {"cell": {"a": 3.785, "b": 5.465, "c": 7.589}, "sites": [["Na", "2q", 0, 0, 0.2343], ["Ca", "1f", 0.5, 0.5, 0], ["Pb", "1h", 0.5, 0.5, 0.5], ["F", "2m", 0, 0.2586, 0], ["F", "2n", 0, 0.2753, 0.5], ["F", "4v", 0.5, 0.2672, 0.2758]], "relaxed_in": "r²SCAN", "starting_structure": "a calculated one from the Alexandria database"}, "ground_state": {"method": "r²SCAN", "program": "our DFT code", "energy_above_hull_meV_per_atom": 47, "magnetic_order": "none"}, "run_times": {"this_property": ["Our DFT code, r²SCAN single point with Bader charges (12 atoms, 240 k-points): 8 s on 4 vCPUs (AMD EPYC)."]}}